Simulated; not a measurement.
{"material": "amorphous Si₀.₉Al₀.₁O₀.₄₃N₁.₀₁ on 4H-SiC", "family": "amorphous insulators on GaN and silicon carbide", "design": {"channel": "4H-SiC", "host": "Si", "guest": "Al", "share": 0.1, "nitrogen": 0.7}, "what": "one periodic stack of amorphous Si₀.₉Al₀.₁O₀.₄₃N₁.₀₁ and 4H-SiC(0001), with two interfaces", "formula": "Al5C120H24N57O24Si165", "method": "Quenched from the melt with the learned potential PET-MAD, and partly relaxed in r²SCAN with the channel's inner planes held. The barriers use this stack's line-up, HSE06 edges for the channel, and dielectric-dependent PBE0 edges for the vibrating glass. The channel is two mirrored halves, whose backs are capped with hydrogen and face each other across a gap.", "check_against_measurements": {"summary": "Barriers for holes were compared with 18 photoemission values from three groups, mostly of simple oxides on GaN. A change of insulator within one group's values was 0.63 eV off, against 1.03 eV for predicting no change, but among the metal oxides alone it was hardly better than predicting no change. Barriers for electrons failed the same check (1.6 eV off, no better than no change), and oxynitrides, the interface's own dipole and the other properties are unchecked.", "properties": {"barrier for holes": {"bar": "missed, with an error in a change of 0.63 eV, where 0.5 was allowed and predicting no change gives 1.03", "least_change_taken_as_resolved": "0.65 eV"}}, "failed": {"barrier for electrons": "an error in a change of 1.63 eV, against a bar of 0.50 and 1.60 for predicting no change"}}, "known_limit": "Against 12 measured cases on GaN and SiC, ten of this method's conduction edges were within about 0.8 eV, as often high as low. MgO's was about 3 eV too low, and that of an oxide of Al and Ti 1.5 eV too high. So a change in the barrier for electrons between insulators was no better than predicting none.", "caveats": ["By our own rule, a cell is partly crystallised if its cations' strongest Bragg peak is over half a perfect crystal's. Glassy ones have 0.15 to 0.4 of it, and some lie between.", "The hybrid's gaps of these glasses can miss those of real films by about 2 eV either way. Silica's is 9.9 eV against a measured 8.9 (Afanas'ev and Stesmans, 2000), and MgO's barriers on GaN are 2.3 eV for holes and 0.1 for electrons, against a measured 1.2 and 2.8 (Supardan and colleagues, 2019)."], "quench_ps": 13.8, "partly_crystallised": false, "strongest_bragg_peak_of_the_cations": 0.195, "barriers_ev": {"electrons": 0.757, "holes": 1.636}, "r2scan_gap_at_one_k_point_ev": 2.298, "largest_force_left_ev_angstrom": 1.549, "structure_from_learned_potential": {"lattice_angstrom": [[9.228, 5.328, 0.0], [-9.228, 5.328, 0.0], [0.0, 0.0, 46.266]], "sites_fractional": [["Si", 0.0028, 0.5041, 0.5956], ["Si", 0.1691, 0.8393, 0.5923], ["Si", 0.0043, 0.0025, 0.5914], ["Si", 0.1754, 0.3355, 0.5973], ["Si", 0.3459, 0.6741, 0.5956], ["Si", 0.3364, 0.1672, 0.5904], ["Si", 0.5032, 0.4997, 0.59], ["Si", 0.6659, 0.8253, 0.5925], ["Si", 0.501, 0.9995, 0.5919], ["Si", 0.6655, 0.3329, 0.5932], ["Si", 0.8299, 0.6629, 0.5914], ["Si", 0.8323, 0.164, 0.593], ["C", 0.1721, 0.6701, 0.5816], ["C", 0.3358, 0.0005, 0.5775], ["C", 0.1695, 0.1713, 0.5781], ["C", 0.3338, 0.5027, 0.5796], ["C", 0.5043, 0.8351, 0.5781], ["C", 0.5029, 0.3328, 0.5775], ["C", 0.6677, 0.6649, 0.5765], ["C", 0.8336, 0.9978, 0.5796], ["C", 0.6682, 0.1681, 0.5788], ["C", 0.8354, 0.4973, 0.5792], ["C", 0.9994, 0.832, 0.5783], ["C", 0.0044, 0.3344, 0.5825], ["Si", 0.168, 0.6671, 0.5393], ["Si", 0.3337, 0.9999, 0.5375], ["Si", 0.1672, 0.1687, 0.538], ["Si", 0.3323, 0.5004, 0.5388], ["Si", 0.5003, 0.8329, 0.5381], ["Si", 0.5007, 0.3331, 0.5374], ["Si", 0.6667, 0.6665, 0.5371], ["Si", 0.833, 0.9994, 0.5384], ["Si", 0.6668, 0.1671, 0.5382], ["Si", 0.8337, 0.499, 0.5384], ["Si", 0.9998, 0.833, 0.5379], ["Si", 0.0018, 0.3339, 0.5396], ["C", 0.1667, 0.5, 0.5244], ["C", 0.3333, 0.8333, 0.5244], ["C", 0.1667, 1.0, 0.5244], ["C", 0.3333, 0.3333, 0.5244], ["C", 0.5, 0.6667, 0.5244], ["C", 0.5, 0.1667, 0.5244], ["C", 0.6667, 0.5, 0.5244], ["C", 0.8333, 0.8333, 0.5244], ["C", 0.6667, 1.0, 0.5244], ["C", 0.8333, 0.3333, 0.5244], ["C", 0.0, 0.6667, 0.5244], ["C", 0.0, 0.1667, 0.5244], ["Si", 0.1667, 0.5, 0.4835], ["Si", 0.3333, 0.8333, 0.4835], ["Si", 0.1667, 1.0, 0.4835], ["Si", 0.3333, 0.3333, 0.4835], ["Si", 0.5, 0.6667, 0.4835], ["Si", 0.5, 0.1667, 0.4835], ["Si", 0.6667, 0.5, 0.4835], ["Si", 0.8333, 0.8333, 0.4835], ["Si", 0.6667, 1.0, 0.4835], ["Si", 0.8333, 0.3333, 0.4835], ["Si", 0.0, 0.6667, 0.4835], ["Si", 0.0, 0.1667, 0.4835], ["C", 0.1667, 0.6667, 0.4698], ["C", 0.3333, 0.0, 0.4698], ["C", 0.1667, 0.1667, 0.4698], ["C", 0.3333, 0.5, 0.4698], ["C", 0.5, 0.8333, 0.4698], ["C", 0.5, 0.3333, 0.4698], ["C", 0.6667, 0.6667, 0.4698], ["C", 0.8333, 0.0, 0.4698], ["C", 0.6667, 0.1667, 0.4698], ["C", 0.8333, 0.5, 0.4698], ["C", 0.0, 0.8333, 0.4698], ["C", 0.0, 0.3333, 0.4698], ["Si", 0.1667, 0.6667, 0.429], ["Si", 0.3333, 0.0, 0.429], ["Si", 0.1667, 0.1667, 0.429], ["Si", 0.3333, 0.5, 0.429], ["Si", 0.5, 0.8333, 0.429], ["Si", 0.5, 0.3333, 0.429], ["Si", 0.6667, 0.6667, 0.429], ["Si", 0.8333, 0.0, 0.429], ["Si", 0.6667, 0.1667, 0.429], ["Si", 0.8333, 0.5, 0.429], ["Si", 0.0, 0.8333, 0.429], ["Si", 0.0, 0.3333, 0.429], ["C", 1.0, 0.5, 0.4156], ["C", 0.1667, 0.8333, 0.4156], ["C", 0.0, 0.0, 0.4156], ["C", 0.1667, 0.3333, 0.4156], ["C", 0.3333, 0.6667, 0.4156], ["C", 0.3333, 0.1667, 0.4156], ["C", 0.5, 0.5, 0.4156], ["C", 0.6667, 0.8333, 0.4156], ["C", 0.5, 1.0, 0.4156], ["C", 0.6667, 0.3333, 0.4156], ["C", 0.8333, 0.6667, 0.4156], ["C", 0.8333, 0.1667, 0.4156], ["Si", 1.0, 0.5, 0.3746], ["Si", 0.1667, 0.8333, 0.3746], ["Si", 0.0, 0.0, 0.3746], ["Si", 0.1667, 0.3333, 0.3746], ["Si", 0.3333, 0.6667, 0.3746], ["Si", 0.3333, 0.1667, 0.3746], ["Si", 0.5, 0.5, 0.3746], ["Si", 0.6667, 0.8333, 0.3746], ["Si", 0.5, 1.0, 0.3746], ["Si", 0.6667, 0.3333, 0.3746], ["Si", 0.8333, 0.6667, 0.3746], ["Si", 0.8333, 0.1667, 0.3746], ["C", 0.1667, 0.6667, 0.361], ["C", 0.3333, 0.0, 0.361], ["C", 0.1667, 0.1667, 0.361], ["C", 0.3333, 0.5, 0.361], ["C", 0.5, 0.8333, 0.361], ["C", 0.5, 0.3333, 0.361], ["C", 0.6667, 0.6667, 0.361], ["C", 0.8333, 0.0, 0.361], ["C", 0.6667, 0.1667, 0.361], ["C", 0.8333, 0.5, 0.361], ["C", 0.0, 0.8333, 0.361], ["C", 0.0, 0.3333, 0.361], ["H", 0.1667, 0.6667, 0.3379], ["H", 0.3333, 0.0, 0.3379], ["H", 0.1667, 0.1667, 0.3379], ["H", 0.3333, 0.5, 0.3379], ["H", 0.5, 0.8333, 0.3379], ["H", 0.5, 0.3333, 0.3379], ["H", 0.6667, 0.6667, 0.3379], ["H", 0.8333, 0.0, 0.3379], ["H", 0.6667, 0.1667, 0.3379], ["H", 0.8333, 0.5, 0.3379], ["H", 0.0, 0.8333, 0.3379], ["H", 0.0, 0.3333, 0.3379], ["Si", 0.9998, 0.5045, 0.0015], ["Si", 0.1611, 0.8359, 0.0012], ["Si", 0.0098, 0.0157, 0.9993], ["Si", 0.1641, 0.3382, 0.0006], ["Si", 0.334, 0.6699, 0.9982], ["Si", 0.3367, 0.1717, 0.9984], ["Si", 0.5026, 0.5007, 0.0003], ["Si", 0.6671, 0.8325, 0.9997], ["Si", 0.4947, 0.9965, 0.9968], ["Si", 0.6712, 0.3382, 0.0015], ["Si", 0.8321, 0.6714, 0.0015], ["Si", 0.8325, 0.177, 0.9992], ["C", 0.1682, 0.6705, 0.0132], ["C", 0.3326, 0.002, 0.0124], ["C", 0.1729, 0.1758, 0.0141], ["C", 0.3344, 0.5038, 0.0122], ["C", 0.5016, 0.8357, 0.0129], ["C", 0.5017, 0.3347, 0.014], ["C", 0.6659, 0.6691, 0.0148], ["C", 0.8354, 0.0066, 0.0109], ["C", 0.662, 0.1648, 0.0128], ["C", 0.8352, 0.5061, 0.015], ["C", 0.9986, 0.8412, 0.0136], ["C", 0.9989, 0.3371, 0.0148], ["Si", 0.1676, 0.6674, 0.0543], ["Si", 0.3341, 0.0009, 0.0538], ["Si", 0.1682, 0.1683, 0.0545], ["Si", 0.3337, 0.501, 0.0539], ["Si", 0.5002, 0.8339, 0.0538], ["Si", 0.4999, 0.3332, 0.0545], ["Si", 0.6661, 0.6669, 0.0549], ["Si", 0.8337, 0.0014, 0.0535], ["Si", 0.665, 0.1652, 0.0539], ["Si", 0.8334, 0.501, 0.0551], ["Si", 0.9999, 0.8351, 0.0545], ["Si", 0.9995, 0.3336, 0.0549], ["C", 0.1667, 0.5, 0.0679], ["C", 0.3333, 0.8333, 0.0679], ["C", 0.1667, 1.0, 0.0679], ["C", 0.3333, 0.3333, 0.0679], ["C", 0.5, 0.6667, 0.0679], ["C", 0.5, 0.1667, 0.0679], ["C", 0.6667, 0.5, 0.0679], ["C", 0.8333, 0.8333, 0.0679], ["C", 0.6667, 1.0, 0.0679], ["C", 0.8333, 0.3333, 0.0679], ["C", 0.0, 0.6667, 0.0679], ["C", 0.0, 0.1667, 0.0679], ["Si", 0.1667, 0.5, 0.1088], ["Si", 0.3333, 0.8333, 0.1088], ["Si", 0.1667, 1.0, 0.1088], ["Si", 0.3333, 0.3333, 0.1088], ["Si", 0.5, 0.6667, 0.1088], ["Si", 0.5, 0.1667, 0.1088], ["Si", 0.6667, 0.5, 0.1088], ["Si", 0.8333, 0.8333, 0.1088], ["Si", 0.6667, 1.0, 0.1088], ["Si", 0.8333, 0.3333, 0.1088], ["Si", 0.0, 0.6667, 0.1088], ["Si", 0.0, 0.1667, 0.1088], ["C", 0.1667, 0.6667, 0.1225], ["C", 0.3333, 0.0, 0.1225], ["C", 0.1667, 0.1667, 0.1225], ["C", 0.3333, 0.5, 0.1225], ["C", 0.5, 0.8333, 0.1225], ["C", 0.5, 0.3333, 0.1225], ["C", 0.6667, 0.6667, 0.1225], ["C", 0.8333, 0.0, 0.1225], ["C", 0.6667, 0.1667, 0.1225], ["C", 0.8333, 0.5, 0.1225], ["C", 0.0, 0.8333, 0.1225], ["C", 0.0, 0.3333, 0.1225], ["Si", 0.1667, 0.6667, 0.1633], ["Si", 0.3333, 0.0, 0.1633], ["Si", 0.1667, 0.1667, 0.1633], ["Si", 0.3333, 0.5, 0.1633], ["Si", 0.5, 0.8333, 0.1633], ["Si", 0.5, 0.3333, 0.1633], ["Si", 0.6667, 0.6667, 0.1633], ["Si", 0.8333, 0.0, 0.1633], ["Si", 0.6667, 0.1667, 0.1633], ["Si", 0.8333, 0.5, 0.1633], ["Si", 0.0, 0.8333, 0.1633], ["Si", 0.0, 0.3333, 0.1633], ["C", 1.0, 0.5, 0.1768], ["C", 0.1667, 0.8333, 0.1768], ["C", 0.0, 0.0, 0.1768], ["C", 0.1667, 0.3333, 0.1768], ["C", 0.3333, 0.6667, 0.1768], ["C", 0.3333, 0.1667, 0.1768], ["C", 0.5, 0.5, 0.1768], ["C", 0.6667, 0.8333, 0.1768], ["C", 0.5, 1.0, 0.1768], ["C", 0.6667, 0.3333, 0.1768], ["C", 0.8333, 0.6667, 0.1768], ["C", 0.8333, 0.1667, 0.1768], ["Si", 1.0, 0.5, 0.2177], ["Si", 0.1667, 0.8333, 0.2177], ["Si", 0.0, 0.0, 0.2177], ["Si", 0.1667, 0.3333, 0.2177], ["Si", 0.3333, 0.6667, 0.2177], ["Si", 0.3333, 0.1667, 0.2177], ["Si", 0.5, 0.5, 0.2177], ["Si", 0.6667, 0.8333, 0.2177], ["Si", 0.5, 1.0, 0.2177], ["Si", 0.6667, 0.3333, 0.2177], ["Si", 0.8333, 0.6667, 0.2177], ["Si", 0.8333, 0.1667, 0.2177], ["C", 0.1667, 0.6667, 0.2313], ["C", 0.3333, 0.0, 0.2313], ["C", 0.1667, 0.1667, 0.2313], ["C", 0.3333, 0.5, 0.2313], ["C", 0.5, 0.8333, 0.2313], ["C", 0.5, 0.3333, 0.2313], ["C", 0.6667, 0.6667, 0.2313], ["C", 0.8333, 0.0, 0.2313], ["C", 0.6667, 0.1667, 0.2313], ["C", 0.8333, 0.5, 0.2313], ["C", 0.0, 0.8333, 0.2313], ["C", 0.0, 0.3333, 0.2313], ["H", 0.1667, 0.6667, 0.2544], ["H", 0.3333, 0.0, 0.2544], ["H", 0.1667, 0.1667, 0.2544], ["H", 0.3333, 0.5, 0.2544], ["H", 0.5, 0.8333, 0.2544], ["H", 0.5, 0.3333, 0.2544], ["H", 0.6667, 0.6667, 0.2544], ["H", 0.8333, 0.0, 0.2544], ["H", 0.6667, 0.1667, 0.2544], ["H", 0.8333, 0.5, 0.2544], ["H", 0.0, 0.8333, 0.2544], ["H", 0.0, 0.3333, 0.2544], ["N", 0.3866, 0.6954, 0.6323], ["O", 0.2358, 0.8101, 0.8184], ["N", 0.6798, 0.267, 0.8238], ["Si", 0.0364, 0.895, 0.6931], ["O", 0.2691, 0.9287, 0.8661], ["Si", 0.8429, 0.3615, 0.9498], ["N", 0.6896, 0.8766, 0.7536], ["O", 0.5163, 0.9843, 0.8334], ["Si", 0.6657, 0.0795, 0.6478], ["O", 0.0685, 0.271, 0.863], ["Si", 0.5049, 0.8871, 0.7502], ["N", 0.3689, 0.195, 0.9617], ["N", 0.3214, 0.3328, 0.7728], ["N", 0.9249, 0.8702, 0.9238], ["N", 0.243, 0.7642, 0.9127], ["O", 0.2627, 0.5286, 0.8966], ["N", 0.3827, 0.5367, 0.675], ["Si", 0.0896, 0.2079, 0.9415], ["N", 0.5376, 0.5214, 0.7306], ["Si", 0.1704, 0.0143, 0.6408], ["Si", 0.0331, 0.4469, 0.7804], ["Si", 0.3221, 0.1766, 0.9243], ["Si", 0.885, 0.512, 0.8878], ["Si", 0.2817, 0.1898, 0.6981], ["N", 0.8092, 0.4946, 0.6727], ["N", 0.5293, 0.4967, 0.9634], ["N", 0.7162, 0.4792, 0.8721], ["Si", 0.0801, 0.9267, 0.9443], ["Al", 0.0264, 0.2923, 0.7112], ["Si", 0.6841, 0.1179, 0.8392], ["O", 0.8118, 0.1483, 0.6281], ["Si", 0.1417, 0.9541, 0.7396], ["N", 0.4591, 0.3255, 0.6779], ["N", 0.1827, 0.0433, 0.6763], ["N", 0.1231, 0.9132, 0.7766], ["Si", 0.8319, 0.7411, 0.8978], ["N", 0.0559, 0.0521, 0.9628], ["O", 0.1401, 0.3341, 0.9655], ["O", 0.0811, 0.1012, 0.8203], ["N", 0.1461, 0.6322, 0.7736], ["N", 0.5011, 0.3027, 0.9153], ["Si", 0.6725, 0.0661, 0.7001], ["N", 0.2073, 0.3373, 0.6352], ["N", 0.9178, 0.4301, 0.859], ["N", 0.3292, 0.1672, 0.6272], ["N", 0.5169, 0.8136, 0.9096], ["O", 0.648, 0.3194, 0.6286], ["Si", 0.3728, 0.3328, 0.6418], ["Si", 0.669, 0.6531, 0.9496], ["O", 0.6549, 0.7885, 0.6266], ["O", 0.9819, 0.4955, 0.9665], ["N", 0.6068, 0.5828, 0.7812], ["O", 0.2237, 0.6425, 0.7146], ["N", 0.4991, 0.4903, 0.6262], ["Si", 0.8727, 0.0046, 0.7368], ["N", 0.6489, 0.8012, 0.9615], ["O", 0.178, 0.8752, 0.6267], ["O", 0.3678, 0.7498, 0.8611], ["Si", 0.0121, 0.2085, 0.8292], ["N", 0.5667, 0.2841, 0.7657], ["O", 0.0036, 0.5167, 0.6305], ["Si", 0.4948, 0.4026, 0.7633], ["Si", 0.5669, 0.4479, 0.8916], ["N", 0.9484, 0.7984, 0.6663], ["Si", 0.5113, 0.8216, 0.9479], ["N", 0.8456, 0.1188, 0.715], ["N", 0.4711, 0.9575, 0.9587], ["N", 0.8486, 0.8431, 0.8022], ["O", 0.8352, 0.2126, 0.9643], ["Si", 0.6552, 0.9324, 0.888], ["N", 0.3355, 0.6872, 0.9606], ["N", 0.9781, 0.0916, 0.7695], ["Si", 0.6941, 0.2661, 0.7856], ["Si", 0.1685, 0.7268, 0.6933], ["Si", 0.5195, 0.6414, 0.6465], ["Al", 0.9023, 0.2753, 0.8865], ["Si", 0.5069, 0.5076, 0.6937], ["N", 0.7057, 0.1012, 0.8768], ["N", 0.6432, 0.6356, 0.6728], ["N", 0.3804, 0.9218, 0.7674], ["N", 0.7846, 0.8829, 0.8828], ["O", 0.8193, 0.6805, 0.9661], ["N", 0.61, 0.9349, 0.6717], ["Si", 0.4388, 0.8513, 0.6528], ["Si", 0.3396, 0.6988, 0.8949], ["O", 0.029, 0.0132, 0.6259], ["N", 0.8258, 0.1015, 0.8256], ["N", 0.6726, 0.612, 0.9133], ["N", 0.6861, 0.3494, 0.9641], ["N", 0.0806, 0.3442, 0.8027], ["Si", 0.1535, 0.2941, 0.7733], ["Si", 0.9896, 0.5224, 0.6666], ["O", 0.4293, 0.4266, 0.873], ["N", 0.1105, 0.4023, 0.7491], ["N", 0.8747, 0.393, 0.9142], ["N", 0.6804, 0.1963, 0.6755], ["Si", 0.2191, 0.8165, 0.7838], ["N", 0.5071, 0.9982, 0.6286], ["Si", 0.2826, 0.8114, 0.9486], ["N", 0.9423, 0.1597, 0.9171], ["Si", 0.7582, 0.6663, 0.8005], ["O", 0.6871, 0.1112, 0.7788], ["N", 0.9752, 0.7097, 0.8892], ["O", 0.8041, 0.6364, 0.625], ["Al", 0.2494, 0.3686, 0.8845], ["N", 0.2194, 0.2517, 0.9162], ["N", 0.1202, 0.8228, 0.7152], ["Si", 0.9045, 0.9975, 0.9076], ["Si", 0.1681, 0.8494, 0.8942], ["Si", 0.2385, 0.5966, 0.7464], ["N", 0.4252, 0.6959, 0.7518], ["Si", 0.2012, 0.4026, 0.67], ["Si", 0.0181, 0.9777, 0.7937], ["O", 0.313, 0.8342, 0.6743], ["N", 0.9861, 0.9502, 0.7241], ["O", 0.802, 0.5625, 0.8175], ["O", 0.863, 0.3965, 0.7785], ["Al", 0.4514, 0.1015, 0.7463], ["Si", 0.8002, 0.6483, 0.6604], ["Si", 0.7748, 0.4296, 0.8411], ["Si", 0.3514, 0.8741, 0.8439], ["N", 0.206, 0.9941, 0.9165], ["Al", 0.7842, 0.0182, 0.7886], ["N", 0.1905, 0.285, 0.6982], ["Si", 0.5338, 0.3424, 0.9514], ["Si", 0.6577, 0.3341, 0.6644], ["N", 0.0433, 0.4038, 0.679], ["Si", 0.5747, 0.6741, 0.7524], ["N", 0.2983, 0.1137, 0.7298], ["N", 0.1469, 0.8332, 0.9638], ["N", 0.545, 0.0189, 0.7254]]}, "structure_after_r2scan": {"lattice_angstrom": [[9.228, 5.328, 0.0], [-9.228, 5.328, 0.0], [0.0, 0.0, 46.266]], "sites_fractional": [["Si", 0.9978, 0.5, 0.5946], ["Si", 0.1661, 0.8353, 0.5918], ["Si", 0.9999, 0.9967, 0.5918], ["Si", 0.1709, 0.3327, 0.5962], ["Si", 0.3419, 0.6675, 0.5945], ["Si", 0.3323, 0.1634, 0.5899], ["Si", 0.5009, 0.4957, 0.5895], ["Si", 0.6631, 0.8214, 0.5921], ["Si", 0.4982, 0.9948, 0.5906], ["Si", 0.6592, 0.3257, 0.5926], ["Si", 0.8286, 0.6613, 0.5918], ["Si", 0.829, 0.1613, 0.5931], ["C", 0.1684, 0.6656, 0.5816], ["C", 0.3332, 0.9974, 0.5775], ["C", 0.1648, 0.1666, 0.5785], ["C", 0.3316, 0.498, 0.5792], ["C", 0.5011, 0.8302, 0.5778], ["C", 0.499, 0.3286, 0.5773], ["C", 0.6664, 0.6618, 0.5767], ["C", 0.8312, 0.9955, 0.5802], ["C", 0.6659, 0.1642, 0.5786], ["C", 0.8304, 0.4938, 0.5798], ["C", 0.9968, 0.8285, 0.5783], ["C", 0.0004, 0.3316, 0.5824], ["Si", 0.1673, 0.6664, 0.539], ["Si", 0.3333, 0.9995, 0.5373], ["Si", 0.1662, 0.1676, 0.538], ["Si", 0.3322, 0.4997, 0.5384], ["Si", 0.5, 0.8322, 0.5377], ["Si", 0.5001, 0.3324, 0.5372], ["Si", 0.6666, 0.6661, 0.5371], ["Si", 0.8325, 0.9989, 0.5384], ["Si", 0.6666, 0.1664, 0.5379], ["Si", 0.8326, 0.4985, 0.5384], ["Si", 0.9992, 0.8324, 0.5379], ["Si", 0.0008, 0.3331, 0.5392], ["C", 0.1667, 0.5, 0.5244], ["C", 0.3333, 0.8333, 0.5244], ["C", 0.1667, 1.0, 0.5244], ["C", 0.3333, 0.3333, 0.5244], ["C", 0.5, 0.6667, 0.5244], ["C", 0.5, 0.1667, 0.5244], ["C", 0.6667, 0.5, 0.5244], ["C", 0.8333, 0.8333, 0.5244], ["C", 0.6667, 1.0, 0.5244], ["C", 0.8333, 0.3333, 0.5244], ["C", 0.0, 0.6667, 0.5244], ["C", 0.0, 0.1667, 0.5244], ["Si", 0.1667, 0.5, 0.4835], ["Si", 0.3333, 0.8333, 0.4835], ["Si", 0.1667, 1.0, 0.4835], ["Si", 0.3333, 0.3333, 0.4835], ["Si", 0.5, 0.6667, 0.4835], ["Si", 0.5, 0.1667, 0.4835], ["Si", 0.6667, 0.5, 0.4835], ["Si", 0.8333, 0.8333, 0.4835], ["Si", 0.6667, 1.0, 0.4835], ["Si", 0.8333, 0.3333, 0.4835], ["Si", 0.0, 0.6667, 0.4835], ["Si", 0.0, 0.1667, 0.4835], ["C", 0.1667, 0.6667, 0.4698], ["C", 0.3333, 0.0, 0.4698], ["C", 0.1667, 0.1667, 0.4698], ["C", 0.3333, 0.5, 0.4698], ["C", 0.5, 0.8333, 0.4698], ["C", 0.5, 0.3333, 0.4698], ["C", 0.6667, 0.6667, 0.4698], ["C", 0.8333, 0.0, 0.4698], ["C", 0.6667, 0.1667, 0.4698], ["C", 0.8333, 0.5, 0.4698], ["C", 0.0, 0.8333, 0.4698], ["C", 0.0, 0.3333, 0.4698], ["Si", 0.1667, 0.6667, 0.429], ["Si", 0.3333, 0.0, 0.429], ["Si", 0.1667, 0.1667, 0.429], ["Si", 0.3333, 0.5, 0.429], ["Si", 0.5, 0.8333, 0.429], ["Si", 0.5, 0.3333, 0.429], ["Si", 0.6667, 0.6667, 0.429], ["Si", 0.8333, 0.0, 0.429], ["Si", 0.6667, 0.1667, 0.429], ["Si", 0.8333, 0.5, 0.429], ["Si", 0.0, 0.8333, 0.429], ["Si", 0.0, 0.3333, 0.429], ["C", 1.0, 0.5, 0.4156], ["C", 0.1667, 0.8333, 0.4156], ["C", 0.0, 0.0, 0.4156], ["C", 0.1667, 0.3333, 0.4156], ["C", 0.3333, 0.6667, 0.4156], ["C", 0.3333, 0.1667, 0.4156], ["C", 0.5, 0.5, 0.4156], ["C", 0.6667, 0.8333, 0.4156], ["C", 0.5, 1.0, 0.4156], ["C", 0.6667, 0.3333, 0.4156], ["C", 0.8333, 0.6667, 0.4156], ["C", 0.8333, 0.1667, 0.4156], ["Si", 1.0, 0.5, 0.3746], ["Si", 0.1667, 0.8333, 0.3746], ["Si", 0.0, 0.0, 0.3746], ["Si", 0.1667, 0.3333, 0.3746], ["Si", 0.3333, 0.6667, 0.3746], ["Si", 0.3333, 0.1667, 0.3746], ["Si", 0.5, 0.5, 0.3746], ["Si", 0.6667, 0.8333, 0.3746], ["Si", 0.5, 1.0, 0.3746], ["Si", 0.6667, 0.3333, 0.3746], ["Si", 0.8333, 0.6667, 0.3746], ["Si", 0.8333, 0.1667, 0.3746], ["C", 0.1667, 0.6667, 0.361], ["C", 0.3333, 0.0, 0.361], ["C", 0.1667, 0.1667, 0.361], ["C", 0.3333, 0.5, 0.361], ["C", 0.5, 0.8333, 0.361], ["C", 0.5, 0.3333, 0.361], ["C", 0.6667, 0.6667, 0.361], ["C", 0.8333, 0.0, 0.361], ["C", 0.6667, 0.1667, 0.361], ["C", 0.8333, 0.5, 0.361], ["C", 0.0, 0.8333, 0.361], ["C", 0.0, 0.3333, 0.361], ["H", 0.1667, 0.6667, 0.3379], ["H", 0.3333, 0.0, 0.3379], ["H", 0.1667, 0.1667, 0.3379], ["H", 0.3333, 0.5, 0.3379], ["H", 0.5, 0.8333, 0.3379], ["H", 0.5, 0.3333, 0.3379], ["H", 0.6667, 0.6667, 0.3379], ["H", 0.8333, 0.0, 0.3379], ["H", 0.6667, 0.1667, 0.3379], ["H", 0.8333, 0.5, 0.3379], ["H", 0.0, 0.8333, 0.3379], ["H", 0.0, 0.3333, 0.3379], ["Si", 0.9978, 0.5018, 0.0013], ["Si", 0.1594, 0.8332, 0.0012], ["Si", 0.0078, 0.0124, 0.9993], ["Si", 0.1616, 0.3347, 0.0005], ["Si", 0.3315, 0.6668, 0.9984], ["Si", 0.335, 0.1691, 0.9985], ["Si", 0.5006, 0.4976, 0.0003], ["Si", 0.6655, 0.8295, 0.9998], ["Si", 0.4931, 0.9938, 0.9968], ["Si", 0.6699, 0.3358, 0.0014], ["Si", 0.8304, 0.6684, 0.0015], ["Si", 0.8312, 0.1746, 0.9992], ["C", 0.1661, 0.6681, 0.0132], ["C", 0.3309, 0.9997, 0.0124], ["C", 0.1709, 0.1732, 0.014], ["C", 0.3324, 0.5008, 0.012], ["C", 0.5, 0.8331, 0.013], ["C", 0.5003, 0.3323, 0.014], ["C", 0.6644, 0.6662, 0.0148], ["C", 0.8338, 0.0042, 0.0107], ["C", 0.661, 0.1629, 0.0128], ["C", 0.8337, 0.5039, 0.0149], ["C", 0.9968, 0.8383, 0.0135], ["C", 0.9978, 0.3353, 0.0147], ["Si", 0.167, 0.6667, 0.0543], ["Si", 0.3338, 0.0004, 0.0538], ["Si", 0.1679, 0.1679, 0.0544], ["Si", 0.3333, 0.5003, 0.0538], ["Si", 0.5, 0.8334, 0.0539], ["Si", 0.4998, 0.3327, 0.0545], ["Si", 0.6658, 0.6663, 0.0549], ["Si", 0.8334, 0.001, 0.0535], ["Si", 0.6648, 0.1648, 0.0539], ["Si", 0.8332, 0.5006, 0.055], ["Si", 0.9995, 0.8346, 0.0545], ["Si", 0.9993, 0.3333, 0.0548], ["C", 0.1667, 0.5, 0.0679], ["C", 0.3333, 0.8333, 0.0679], ["C", 0.1667, 1.0, 0.0679], ["C", 0.3333, 0.3333, 0.0679], ["C", 0.5, 0.6667, 0.0679], ["C", 0.5, 0.1667, 0.0679], ["C", 0.6667, 0.5, 0.0679], ["C", 0.8333, 0.8333, 0.0679], ["C", 0.6667, 1.0, 0.0679], ["C", 0.8333, 0.3333, 0.0679], ["C", 0.0, 0.6667, 0.0679], ["C", 0.0, 0.1667, 0.0679], ["Si", 0.1667, 0.5, 0.1088], ["Si", 0.3333, 0.8333, 0.1088], ["Si", 0.1667, 1.0, 0.1088], ["Si", 0.3333, 0.3333, 0.1088], ["Si", 0.5, 0.6667, 0.1088], ["Si", 0.5, 0.1667, 0.1088], ["Si", 0.6667, 0.5, 0.1088], ["Si", 0.8333, 0.8333, 0.1088], ["Si", 0.6667, 1.0, 0.1088], ["Si", 0.8333, 0.3333, 0.1088], ["Si", 0.0, 0.6667, 0.1088], ["Si", 0.0, 0.1667, 0.1088], ["C", 0.1667, 0.6667, 0.1225], ["C", 0.3333, 0.0, 0.1225], ["C", 0.1667, 0.1667, 0.1225], ["C", 0.3333, 0.5, 0.1225], ["C", 0.5, 0.8333, 0.1225], ["C", 0.5, 0.3333, 0.1225], ["C", 0.6667, 0.6667, 0.1225], ["C", 0.8333, 0.0, 0.1225], ["C", 0.6667, 0.1667, 0.1225], ["C", 0.8333, 0.5, 0.1225], ["C", 0.0, 0.8333, 0.1225], ["C", 0.0, 0.3333, 0.1225], ["Si", 0.1667, 0.6667, 0.1633], ["Si", 0.3333, 0.0, 0.1633], ["Si", 0.1667, 0.1667, 0.1633], ["Si", 0.3333, 0.5, 0.1633], ["Si", 0.5, 0.8333, 0.1633], ["Si", 0.5, 0.3333, 0.1633], ["Si", 0.6667, 0.6667, 0.1633], ["Si", 0.8333, 0.0, 0.1633], ["Si", 0.6667, 0.1667, 0.1633], ["Si", 0.8333, 0.5, 0.1633], ["Si", 0.0, 0.8333, 0.1633], ["Si", 0.0, 0.3333, 0.1633], ["C", 1.0, 0.5, 0.1768], ["C", 0.1667, 0.8333, 0.1768], ["C", 0.0, 0.0, 0.1768], ["C", 0.1667, 0.3333, 0.1768], ["C", 0.3333, 0.6667, 0.1768], ["C", 0.3333, 0.1667, 0.1768], ["C", 0.5, 0.5, 0.1768], ["C", 0.6667, 0.8333, 0.1768], ["C", 0.5, 1.0, 0.1768], ["C", 0.6667, 0.3333, 0.1768], ["C", 0.8333, 0.6667, 0.1768], ["C", 0.8333, 0.1667, 0.1768], ["Si", 1.0, 0.5, 0.2177], ["Si", 0.1667, 0.8333, 0.2177], ["Si", 0.0, 0.0, 0.2177], ["Si", 0.1667, 0.3333, 0.2177], ["Si", 0.3333, 0.6667, 0.2177], ["Si", 0.3333, 0.1667, 0.2177], ["Si", 0.5, 0.5, 0.2177], ["Si", 0.6667, 0.8333, 0.2177], ["Si", 0.5, 1.0, 0.2177], ["Si", 0.6667, 0.3333, 0.2177], ["Si", 0.8333, 0.6667, 0.2177], ["Si", 0.8333, 0.1667, 0.2177], ["C", 0.1667, 0.6667, 0.2313], ["C", 0.3333, 0.0, 0.2313], ["C", 0.1667, 0.1667, 0.2313], ["C", 0.3333, 0.5, 0.2313], ["C", 0.5, 0.8333, 0.2313], ["C", 0.5, 0.3333, 0.2313], ["C", 0.6667, 0.6667, 0.2313], ["C", 0.8333, 0.0, 0.2313], ["C", 0.6667, 0.1667, 0.2313], ["C", 0.8333, 0.5, 0.2313], ["C", 0.0, 0.8333, 0.2313], ["C", 0.0, 0.3333, 0.2313], ["H", 0.1667, 0.6667, 0.2544], ["H", 0.3333, 0.0, 0.2544], ["H", 0.1667, 0.1667, 0.2544], ["H", 0.3333, 0.5, 0.2544], ["H", 0.5, 0.8333, 0.2544], ["H", 0.5, 0.3333, 0.2544], ["H", 0.6667, 0.6667, 0.2544], ["H", 0.8333, 0.0, 0.2544], ["H", 0.6667, 0.1667, 0.2544], ["H", 0.8333, 0.5, 0.2544], ["H", 0.0, 0.8333, 0.2544], ["H", 0.0, 0.3333, 0.2544], ["N", 0.3811, 0.6827, 0.6317], ["O", 0.2284, 0.7917, 0.8185], ["N", 0.675, 0.2545, 0.8226], ["Si", 0.0412, 0.8602, 0.6934], ["O", 0.2626, 0.9189, 0.8652], ["Si", 0.84, 0.357, 0.9498], ["N", 0.6829, 0.8611, 0.7525], ["O", 0.509, 0.9761, 0.8318], ["Si", 0.6593, 0.0703, 0.6473], ["O", 0.0631, 0.2608, 0.8624], ["Si", 0.4992, 0.872, 0.7524], ["N", 0.3666, 0.191, 0.9616], ["N", 0.3136, 0.3203, 0.7732], ["N", 0.9203, 0.8619, 0.9237], ["N", 0.2419, 0.7612, 0.9125], ["O", 0.2529, 0.5218, 0.8952], ["N", 0.3827, 0.5276, 0.6746], ["Si", 0.0843, 0.2011, 0.9413], ["N", 0.528, 0.507, 0.7305], ["Si", 0.1707, 0.01, 0.6399], ["Si", 0.0232, 0.4314, 0.7796], ["Si", 0.3179, 0.1716, 0.9244], ["Si", 0.8797, 0.5027, 0.8873], ["Si", 0.2635, 0.176, 0.6969], ["N", 0.7781, 0.4587, 0.6712], ["N", 0.5279, 0.4923, 0.9633], ["N", 0.7095, 0.4679, 0.8713], ["Si", 0.0766, 0.9206, 0.9441], ["Al", 0.0129, 0.2825, 0.7102], ["Si", 0.6778, 0.1057, 0.8388], ["O", 0.8083, 0.1499, 0.6288], ["Si", 0.1328, 0.9552, 0.7408], ["N", 0.4492, 0.3118, 0.6772], ["N", 0.1698, 0.0195, 0.6761], ["N", 0.1173, 0.9053, 0.7772], ["Si", 0.8291, 0.7337, 0.8977], ["N", 0.0525, 0.0463, 0.9624], ["O", 0.1358, 0.3267, 0.9653], ["O", 0.072, 0.0892, 0.8197], ["N", 0.1362, 0.618, 0.7732], ["N", 0.4966, 0.2971, 0.9151], ["Si", 0.653, 0.0415, 0.6994], ["N", 0.201, 0.3368, 0.6348], ["N", 0.9103, 0.4173, 0.8586], ["N", 0.323, 0.1645, 0.6273], ["N", 0.5133, 0.8028, 0.9101], ["O", 0.629, 0.2991, 0.628], ["Si", 0.365, 0.3304, 0.6413], ["Si", 0.6672, 0.6483, 0.9496], ["O", 0.6513, 0.7827, 0.6265], ["O", 0.9786, 0.4918, 0.9663], ["N", 0.6025, 0.5658, 0.7808], ["O", 0.2422, 0.6442, 0.7157], ["N", 0.4977, 0.4843, 0.626], ["Si", 0.8631, 0.9851, 0.735], ["N", 0.6458, 0.7951, 0.9618], ["O", 0.1752, 0.8693, 0.6266], ["O", 0.3735, 0.7491, 0.8615], ["Si", 0.0045, 0.1973, 0.829], ["N", 0.5562, 0.2641, 0.7646], ["O", 0.9923, 0.5076, 0.6304], ["Si", 0.4854, 0.3852, 0.763], ["Si", 0.5635, 0.4418, 0.8915], ["N", 0.9698, 0.7143, 0.6736], ["Si", 0.5086, 0.8152, 0.9482], ["N", 0.8309, 0.1029, 0.7146], ["N", 0.4688, 0.9519, 0.9588], ["N", 0.8385, 0.8308, 0.8016], ["O", 0.8331, 0.209, 0.9642], ["Si", 0.6472, 0.9181, 0.8872], ["N", 0.332, 0.6831, 0.9606], ["N", 0.9747, 0.0762, 0.7676], ["Si", 0.6844, 0.2472, 0.7846], ["Si", 0.2622, 0.7932, 0.7046], ["Si", 0.5216, 0.6357, 0.6458], ["Al", 0.8928, 0.2626, 0.8868], ["Si", 0.5065, 0.4993, 0.6934], ["N", 0.6994, 0.0879, 0.876], ["N", 0.6472, 0.63, 0.6731], ["N", 0.3719, 0.9082, 0.768], ["N", 0.7799, 0.8723, 0.8823], ["O", 0.8176, 0.6767, 0.9661], ["N", 0.6036, 0.9203, 0.6703], ["Si", 0.4379, 0.84, 0.6501], ["Si", 0.3371, 0.6928, 0.8951], ["O", 0.0208, 0.9974, 0.627], ["N", 0.8189, 0.0899, 0.8244], ["N", 0.6716, 0.6036, 0.9134], ["N", 0.6837, 0.3454, 0.9638], ["N", 0.0701, 0.3282, 0.8016], ["Si", 0.1445, 0.2779, 0.7727], ["Si", 0.9536, 0.4969, 0.6644], ["O", 0.4257, 0.423, 0.8732], ["N", 0.1043, 0.3902, 0.7482], ["N", 0.8697, 0.3852, 0.9139], ["N", 0.6559, 0.1738, 0.676], ["Si", 0.2101, 0.8033, 0.784], ["N", 0.5036, 0.9888, 0.6276], ["Si", 0.2812, 0.8088, 0.9483], ["N", 0.9359, 0.1509, 0.917], ["Si", 0.7515, 0.6528, 0.8008], ["O", 0.6768, 0.0905, 0.7764], ["N", 0.9711, 0.7013, 0.8888], ["O", 0.8136, 0.6493, 0.6263], ["Al", 0.2448, 0.3624, 0.8843], ["N", 0.2152, 0.2466, 0.9161], ["N", 0.1473, 0.8316, 0.7194], ["Si", 0.8969, 0.9882, 0.9077], ["Si", 0.1641, 0.843, 0.8938], ["Si", 0.2365, 0.582, 0.7482], ["N", 0.4202, 0.6808, 0.7559], ["Si", 0.1974, 0.4034, 0.6691], ["Si", 0.0093, 0.9652, 0.7939], ["O", 0.311, 0.8257, 0.6723], ["N", 0.971, 0.9188, 0.7222], ["O", 0.8001, 0.5513, 0.817], ["O", 0.8526, 0.3767, 0.7766], ["Al", 0.4352, 0.0837, 0.7459], ["Si", 0.7994, 0.6278, 0.6612], ["Si", 0.7688, 0.4165, 0.8405], ["Si", 0.3468, 0.8651, 0.8434], ["N", 0.2018, 0.9885, 0.916], ["Al", 0.7794, 0.0039, 0.788], ["N", 0.1721, 0.2724, 0.6957], ["Si", 0.5314, 0.3381, 0.9512], ["Si", 0.6224, 0.3035, 0.6635], ["N", 0.0437, 0.4198, 0.6803], ["Si", 0.5679, 0.6574, 0.753], ["N", 0.288, 0.1128, 0.7297], ["N", 0.1458, 0.8299, 0.9636], ["N", 0.5054, 0.9747, 0.7225]]}, "definitions": "The barrier for holes is the channel's valence edge less the insulator's, and that for electrons is the insulator's conduction edge less the channel's. By our own rule, the glass's valence edge passes over one filled level for every 20 anions, which in oxides usually puts it 0.2 to 0.7 eV under the highest, and with nitrogen can put it further. Its conduction edge passes over up to as many empty levels that are spread over fewer than ten atoms.", "run_times": ["r²SCAN and HSE06 on the channel's crystal (8 atoms): 8 s on 16 vCPUs (Intel Xeon).", "melt, quench and vibrations of the glass with PET-MAD, 6 runs (127 atoms): 2,326 to 2,972 s each on 4 vCPUs (AMD EPYC).", "r²SCAN relaxation of the glass in the DFT code, 6 runs (127 atoms): 97 to 188 s each on 16 vCPUs (AMD EPYC, Intel Xeon).", "levels of the glass in the DFT code, once with HSE06 and twice with dielectric-dependent PBE0, 6 runs (127 atoms): 137 to 743 s each on 16 vCPUs (AMD EPYC, Intel Xeon).", "melt and quench of the insulator on the channel with PET-MAD, 10 runs (299 atoms): 619 to 1,753 s each on 16 vCPUs (AMD EPYC, Intel Xeon).", "r²SCAN relaxation of the stack in the DFT code, 10 runs (395 atoms): 147 to 484 s each on 16 vCPUs (Intel Xeon)."]}